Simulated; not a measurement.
{"formula": "LaSi", "space_group": "Pnma", "property": "relaxed structure and formation energy", "method": {"name": "r²SCAN", "program": "dft", "known_error": "On alloys and other crystals with few anions or none in our tests, it missed measured formation enthalpies by 0.05 eV per atom and volumes by 1.5% on average. Its competing phases and elements may have used any of our builds. Put on one zero, their energies agreed within 0.13 meV per atom in nine of ten, but about one magnetic run in fifty ended in another state."}, "notes": ["A learned potential took the relaxation's first steps, and DFT finished it. No distortion of lower symmetry was looked for, except any that an order of spins or orbitals brings, so the crystal may be unstable against one.", "The states at the Fermi level are averaged over about 0.1 eV.", "The formation energy is relative to double hcp La and diamond Si."], "values": {"formation_energy_eV_per_atom": -0.804, "energy_above_hull_meV_per_atom": 0, "cohesive_energy_eV_per_atom": 5.1, "band_gap_eV": 0.0, "states_at_fermi_level_per_eV_per_atom": 0.7, "unenhanced_sommerfeld_coefficient_mJ_per_K2_per_mol_of_atoms": 1.64, "density_g_per_cm3": 5.35, "volume_Å3_per_atom": 25.9, "magnetic_order": "antiferromagnetic", "kind_of_order_is_decided_in_this_method": true, "net_moment_μB_per_formula_unit": 0.0, "dimensions_of_bonding": 3, "is_polar": false, "nearest_neighbours_Å": {"Si–Si": 2.5, "La–Si": 3.16}, "neighbours": {"La": "7 Si (4 at 3.16, 1 at 3.28 and 2 at 3.29 Å) and 8 La (4 at 3.83, 2 at 3.91 and 2 at 4.03 Å)", "Si": "2 Si at 2.50 Å (107° apart) and 7 La (4 at 3.16, 1 at 3.28 and 2 at 3.29 Å)"}, "lowest_mixture_of_other_formulas": [{"formula": "La11Si10", "space_group": "I4/mmm", "share_of_atoms": 0.75, "formation_energy_eV_per_atom": -0.774, "structure_is_by_analogy": true}, {"formula": "La3Si4", "space_group": "Immm", "share_of_atoms": 0.25, "formation_energy_eV_per_atom": -0.783, "structure_is_from": "Alexandria"}], "energy_above_that_mixture_meV_per_atom": -28}, "measured": ["Measured at an unlisted temperature: a = 8.380 Å, b = 3.990 Å and c = 6.020 Å (Raman and Steinfink, Acta Crystallographica 22, 688, 1967; COD 2310388). The relaxed volume is 3.0% larger. In the measured cell, the relaxed fractional coordinates put every atom within 0.04 Å of its measured place.", "The measured Debye temperature is 317 K, from the low-temperature heat capacity, on a polycrystal (Das et al., arXiv:1402.0095, 2014).", "The measured melting point is 1893 K, by differential thermal analysis (Bulanova et al., Journal of Alloys and Compounds, 2001).", "The measured Sommerfeld coefficient is 5.34 mJ/K² per mole of formula units, from the low-temperature heat capacity, on a polycrystal (Das et al., arXiv:1402.0095, 2014).", "Measured: Sommerfeld coefficient 2.67 mJ/(K² mol of atoms) (from the low-temperature heat capacity, on a polycrystal).", "Measured: band gap 0 eV (metallic, no gap).", "Measured: density 5.386 g/cm³ (orthorhombic, X-ray density).", "Measured: density 5.43 g/cm³ (X-ray).", "Measured: formation enthalpy -130 kJ/mol (298 K).", "Measured: formation enthalpy -0.65 eV/atom (298 K).", "Measured: volume 25.16 Å³/atom (diffraction)."], "structure": {"cell": {"a": 8.463, "b": 4.026, "c": 6.082}, "sites": [["La", "4c", 0.18, 0.25, 0.1142], ["Si", "4c", 0.0316, 0.25, 0.6138]], "relaxed_in": "r²SCAN", "before_relaxation": {"source": "a measured one from the Crystallography Open Database", "space_group": "Pnma", "cell": {"a": 8.38, "b": 3.99, "c": 6.02}, "sites": [["La", "4c", 0.1801, 0.25, 0.1136], ["Si", "4c", 0.0303, 0.25, 0.6087]]}}, "notes_on_the_results": {"notes": ["The hull is built from a list of measured and predicted phases of these elements, in the same method. Most of those were relaxed by a learned potential and then loosely by DFT, which in a few left the potential's cell as it was. Unlike the crystal, the competing phases and elements weren't searched for opposed orders of spins that no one atom holds, which could lower some of them.", "Another structure of this formula, one from the Materials Project in space group Cmcm, lies 5 meV per atom below the crystal, which counts as a tie, and has nearly the same volume.", "The relaxed crystal is itself among the listed phases, one from the Materials Project, and the Materials Project or the COD lists a sample in its space group.", "Each spin is spread over several atoms or lies between them. The spin density's absolute value adds up to 0.40 μB per formula unit, and the moments within atomic spheres, without their signs, to 0.09. The state that counts as parallel spins has a net moment of 0.44 μB per formula unit. DFT often gives a metal weak moments that the real one lacks, so this one's may not be real."]}, "run_times": {"relaxation_and_ground_state": ["r²SCAN single point, 32 runs: from 10 s (8 atoms, 240 k-points, light settings) to 4.2 min (8 atoms, 420 k-points, spin-polarised) on 4 vCPUs, summing to 29 min.", "r²SCAN single point, 10 runs (spin-polarised, light settings): from 11 s (16 atoms, 120 k-points) to 69 s (32 atoms, 64 k-points) on 16 vCPUs (AMD EPYC), summing to 4.7 min.", "r²SCAN relaxation, 2 runs (8 atoms, 200 k-points, 5 steps): 11 s and 38 s (spin-polarised) on 4 vCPUs.", "r²SCAN single point (16 atoms, 120 k-points, spin-polarised, light settings): 90 s on 16 vCPUs (AMD EPYC).", "r²SCAN single point with band energies (8 atoms, 420 k-points, bands at 197 k-points, spin-polarised): 2.5 min on 4 vCPUs (Intel Xeon).", "Together these used 3.8 vCPU-hours."]}}